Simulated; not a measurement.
{"formula": "WS2", "space_group": "P6_3/mmc", "property": "a dopant's or impurity's charge states, levels and formation energy", "of": {"defect": "Al on W's site"}, "series": ["Guests on W's site in WS2 (P6_3/mmc)", "Al on W's site in different crystals"], "results": {"r²SCAN+rVV10": {"method": {"name": "r²SCAN+rVV10 supercell at one k-point, searched from several starting structures in PBEsol, corrected for its size, and set against HSE06's band edges, with the energies of the states that are stable or nearly so from a larger supercell of 114 atoms at four k-points", "program": "VASP 6.6.1 for the supercells and the alignment of the band edges, and our DFT code for the host's permittivities, gap in HSE06 and competing phases, with our own scripts for the search, the relaxations and the size correction", "known_error": "As it's run here, 23 levels of single acceptors were 0.20 eV from measured ones on average, or 48% of their mean depth, and mostly too deep. It gave no value for 1 more, which may be the harder ones. The tests of the method as it's run here weren't blind: the calculation, and our rules for which values count, were refined after results on those cases had been seen, though nothing was fitted to them. With earlier builds and no larger supercell, a blind test missed our pass mark on 15 acceptors, whose depths were 0.20 eV from measured ones on average (75% of the mean depth), and mostly too large. Formation energies were checked only for 8 interstitial 3d metals in Si, and were 0.43 eV (16%) from measured ones on average, and mostly too low.", "formation_energies": "They are VASP's, all raised by 0.02 eV, which is our DFT code's difference from it on single points at a charge of −1, each with its own elements. That is because VASP's PAW files here are lighter."}, "values": {"host_band_gap_in_HSE06_eV": 1.58, "stable_charges": [0, -1, -2, -3], "transition_levels": [{"charges": "0/-1", "above_valence_band_eV": 0.33, "below_conduction_band_eV": 1.25}, {"charges": "-1/-2", "above_valence_band_eV": 0.83, "below_conduction_band_eV": 0.75}, {"charges": "-2/-3", "above_valence_band_eV": 1.33, "below_conduction_band_eV": 0.25}], "formation_energy_with_fermi_level_at_valence_band_top_eV": {"+1": 3.78, "0": 3.4, "-1": 3.74, "-2": 4.57, "-3": 5.9}, "formation_energy_with_fermi_level_in_mid_gap_eV": 2.95, "growth_for_these_energies": {"favours_the_defect": "most", "chemical_potentials_from_elements_at_0_K_eV": {"Al": -3.15, "W": -2.74}, "in_equilibrium_with": ["elemental S", "solid Al₂S₃ from the Materials Project"]}, "unpaired_electrons": {"0": null, "-1": null, "-2": 1, "-3": 0}, "capture_of_a_carrier": {"check_of_the_relaxation_energy": {"method": "r²SCAN+rVV10 in VASP, on its own structures, corrected for each cell's size", "in_the_first_supercell_at_one_k_point_eV": 0.06, "in_114_atoms_with_four_k_points_eV": 0.01}, "charge_before": 0, "captures": "electron", "zero_phonon_line_eV": 1.25, "relaxation_energy_eV": 0.06, "mean_phonon_energy_meV": null, "huang_rhys_factor": null, "classical_barrier_to_nonradiative_capture_eV": null, "emission_peak_if_radiative_eV": 1.19, "emission_width_at_300_K_eV": 0.13}}, "bader_charges": {"method": "Bader's partition of r²SCAN+rVV10's density in our DFT code, on VASP's structures and spins, in units of e. They are usually much smaller than formal charges.", "by_the_cell's_charge": {"0": {"guest": 2.38, "atom_that_it_replaces": 1.46, "nearest_neighbours": [{"element": "S", "count": 6, "mean_charge": -0.94, "in_the_perfect_crystal": -0.73}]}, "−1": {"guest": 2.39, "atom_that_it_replaces": 1.46, "nearest_neighbours": [{"element": "S", "count": 6, "mean_charge": -0.97, "in_the_perfect_crystal": -0.73}]}, "−2": {"guest": 2.4, "atom_that_it_replaces": 1.46, "nearest_neighbours": [{"element": "S", "count": 6, "mean_charge": -1.0, "in_the_perfect_crystal": -0.73}]}, "−3": {"guest": 2.4, "atom_that_it_replaces": 1.46, "nearest_neighbours": [{"element": "S", "count": 6, "mean_charge": -1.02, "in_the_perfect_crystal": -0.73}]}}}, "second_code": {"method": "Our DFT code repeated the stable states in r²SCAN+rVV10 as single points on VASP's structures and spins, with its own PAW files and its own energies of the elements. It then searched each for a lower electronic state, with the spin free and the atoms held. The structures, the band edges, any change in a larger supercell and any hydrogen-like estimate are taken from the first calculation, so those aren't checked.", "levels_above_valence_band": {"(0/−1)": {"VASP_eV": 0.33, "dft_eV": 0.34, "difference_as_percent_of_the_gap": 0.3}, "(−1/−2)": {"VASP_eV": 0.83, "dft_eV": 0.82, "difference_as_percent_of_the_gap": -0.8}, "(−2/−3)": {"VASP_eV": 1.33, "dft_eV": 1.32, "difference_as_percent_of_the_gap": -0.8}}, "formation_energy_from_the_elements_in_mid_gap": {"VASP_eV": 2.52, "dft_eV": 2.54, "difference_as_percent": 0.7}, "search_by_charge": {"0": "It found no state more than 0.05 eV lower.", "−1": "It found no state more than 0.05 eV lower.", "−2": "It found no state more than 0.05 eV lower.", "−3": "It found no state more than 0.05 eV lower."}}, "g0w0": {"method": "Our DFT code ran G₀W₀ from r²SCAN, without spin–orbit coupling, on the host's own cell, with a k-mesh of 5×5×2, and on the defect's closed shells, with the supercell's 54 sites and one k-point. A closed shell's quasiparticle gives the level with the atoms held, and our own code corrects that for the cell's size, taking its charge as a point. It also adds the change that treating the layers as dielectric slabs makes to r²SCAN+rVV10's level in that cell. VASP's energy of the relaxation that follows is added where an electron leaves, and subtracted where one arrives. A level that takes several electrons at once is the mean of its steps. These levels weren't converged in the cell's size or checked against measurements, and a d or f level can depend strongly on the functional from which G₀W₀ starts.", "host's_gap_eV": 1.58, "levels": {"(0/−1)": {"r²SCAN+rVV10's_level_as_percent_of_HSE06's_gap": 21, "doubt": "Our DFT code warned of this quasiparticle, or it mixes several of r²SCAN's orbitals.", "G₀W₀'s_level_above_its_valence_band_eV": 0.35, "as_percent_of_its_gap": 22, "steps": [{"from_charge": -1, "to_charge": 0, "G₀W₀'s_level_with_the_atoms_held_eV": 0.29, "r²SCAN+rVV10's_relaxation_energy_eV": 0.03, "change_in_a_larger_supercell_eV": 0.03}]}, "(−1/−2)": {"r²SCAN+rVV10's_level_as_percent_of_HSE06's_gap": 53, "G₀W₀'s_level_above_its_valence_band_eV": 0.79, "as_percent_of_its_gap": 50, "steps": [{"from_charge": -1, "to_charge": -2, "G₀W₀'s_level_with_the_atoms_held_eV": 0.86, "r²SCAN+rVV10's_relaxation_energy_eV": 0.03, "change_in_a_larger_supercell_eV": -0.04}]}, "(−2/−3)": {"r²SCAN+rVV10's_level_as_percent_of_HSE06's_gap": 84, "doubt": "Our DFT code warned of this quasiparticle, or it mixes several of r²SCAN's orbitals.", "G₀W₀'s_level_above_its_valence_band_eV": 1.5, "as_percent_of_its_gap": 95, "steps": [{"from_charge": -3, "to_charge": -2, "G₀W₀'s_level_with_the_atoms_held_eV": 1.56, "r²SCAN+rVV10's_relaxation_energy_eV": 0.03, "change_in_a_larger_supercell_eV": -0.09}]}}}}, "HSE06": {"method": {"name": "HSE06 supercell at one k-point, with the atoms relaxed from where r²SCAN+rVV10 left them after a search in PBEsol, and corrected for its size, with r²SCAN+rVV10's changes of energy in a larger supercell of 114 atoms at four k-points", "program": "Our DFT code, after the semilocal runs in VASP 6.6.1, with our own scripts for the search, the relaxations and the size correction", "known_error": "As it's run here, 22 levels of single acceptors were 0.12 eV from measured ones on average, or 29% of their mean depth. It gave no value for 2 more, which may be the harder ones. The tests of the method as it's run here weren't blind: the calculation, and our rules for which values count, were refined after results on those cases had been seen, though nothing was fitted to them."}, "values": {"host_band_gap_eV": 1.59, "stable_charges": [0, -1, -2, -3], "transition_levels": [{"charges": "0/-1", "above_valence_band_eV": 0.25, "below_conduction_band_eV": 1.34}, {"charges": "-1/-2", "above_valence_band_eV": 0.69, "below_conduction_band_eV": 0.9}, {"charges": "-2/-3", "above_valence_band_eV": 1.21, "below_conduction_band_eV": 0.38}], "capture_of_a_carrier": {"check_of_the_relaxation_energy": {"method": "r²SCAN+rVV10 in VASP, on its own structures, corrected for each cell's size", "in_the_first_supercell_at_one_k_point_eV": 0.06, "in_114_atoms_with_four_k_points_eV": 0.01}, "charge_before": 0, "captures": "electron", "zero_phonon_line_eV": 1.34, "relaxation_energy_eV": 0.06, "mean_phonon_energy_meV": null, "huang_rhys_factor": null, "classical_barrier_to_nonradiative_capture_eV": null, "emission_peak_if_radiative_eV": 1.28, "emission_width_at_300_K_eV": 0.13}}}, "DD-RSH-CAM": {"method": {"name": "DD-RSH-CAM supercell at one k-point, with the atoms relaxed from where r²SCAN+rVV10 left them after a search in PBEsol, and corrected for its size, with r²SCAN+rVV10's changes of energy in a larger supercell of 114 atoms at four k-points", "program": "Our DFT code, after the semilocal runs in VASP 6.6.1, with our own scripts for the search, the relaxations and the size correction", "known_error": "As it's run here, 20 levels of single acceptors were 0.53 eV from measured ones on average, or 122% of their mean depth, and mostly too deep. We count that as a miss. It gave no value for 4 more, which may be the harder ones. The tests of the method as it's run here weren't blind: the calculation, and our rules for which values count, were refined after results on those cases had been seen, though nothing was fitted to them."}, "values": {"host_band_gap_eV": 1.62, "stable_charges": [0, -1, -2, -3], "transition_levels": [{"charges": "0/-1", "above_valence_band_eV": 0.29, "below_conduction_band_eV": 1.33}, {"charges": "-1/-2", "above_valence_band_eV": 0.75, "below_conduction_band_eV": 0.87}, {"charges": "-2/-3", "above_valence_band_eV": 1.27, "below_conduction_band_eV": 0.35}], "capture_of_a_carrier": {"check_of_the_relaxation_energy": {"method": "r²SCAN+rVV10 in VASP, on its own structures, corrected for each cell's size", "in_the_first_supercell_at_one_k_point_eV": 0.06, "in_114_atoms_with_four_k_points_eV": 0.01}, "charge_before": 0, "captures": "electron", "zero_phonon_line_eV": 1.33, "relaxation_energy_eV": 0.05, "mean_phonon_energy_meV": null, "huang_rhys_factor": null, "classical_barrier_to_nonradiative_capture_eV": null, "emission_peak_if_radiative_eV": 1.28, "emission_width_at_300_K_eV": 0.13}}}}, "agreement": "The functionals r²SCAN+rVV10, HSE06 and DD-RSH-CAM agree that this defect can turn negative (an acceptor level), and that it is stable at a charge of 0, −1, −2 and −3. A level counts here however deep it is, and needn't dope the crystal. Of the levels that can be compared, (−1/−2) differs most: r²SCAN+rVV10, HSE06 and DD-RSH-CAM put it 53%, 43% and 46% of the way up their gaps, and differ by 10% of the gap. These results aren't independent: the hybrids start from r²SCAN+rVV10's structures and spins, or from each other's, and try no other charge, and r²SCAN+rVV10 takes HSE06's band edges.", "formation_energy_from_the_elements_in_mid_gap": {"about": "The guest comes from its element at 0 K, and any atom that it replaces returns to its own, so no compound limits their chemical potentials. The Fermi level is in the middle of HSE06's gap, and each method has its own lowest charge there. The elements have r²SCAN's structures and magnetic orders in each method, but for weak moments and moves worth under 0.05 eV, and any change that r²SCAN found in a larger supercell is added in each. Unless it's noted otherwise, the r²SCAN and rev-vdW-DF2 values are VASP's, shifted by our DFT code's difference from it on single points in r²SCAN. The HSE06 value comes from the same code and supercells as its levels, with no dispersion forces. The rev-vdW-DF2 value comes from single points in VASP on r²SCAN's structures and spins, at each charge within 0.5 eV of the lowest in r²SCAN. HSE06's and rev-vdW-DF2's formation energies haven't been checked against measurements. The charge in mid-gap is −1 in r²SCAN+rVV10, −2 in HSE06, −1 in rev-vdW-DF2. HSE06's value rests on elemental W, and a hybrid is poorly suited to a metal with partly filled d bands.", "r²SCAN+rVV10": {"program": "VASP, shifted towards our DFT code", "charge": -1, "energy_eV": 2.54}, "HSE06": {"program": "our DFT code", "charge": -2, "energy_eV": 2.53, "by_charge_with_fermi_level_at_valence_band_top_eV": {"0": 3.18, "−1": 3.43, "−2": 4.12, "−3": 5.34}}, "rev-vdW-DF2": {"program": "VASP, shifted towards our DFT code", "charge": -1, "energy_eV": 2.48}, "agreement": {"on_the_sign": "they agree", "spread_eV": 0.06, "spread_as_percent_of_the_mean_size": 2}}, "explaining_quantities": {"about": "These are for the first supercell, and the charges that came out stable, except those whose energy is only an estimate. Each functional relaxes from the last one's structure, and stops once it's predicted to gain under 8 meV more (16 in r²SCAN, after its first step), so distances may be a few hundredths of an Å off its own minimum, or still the last one's. One k-point can split bonds that should be equal, by as much as 6% for a soft centre in a narrow gap, and so a splitting of that size doesn't show a real distortion. A guest's move off its site may be false too. Orbitals are Kohn–Sham ones at the supercell's one k-point, which misses the band edges, and count from that functional's own valence-band top with no correction for the cell's charge, so they aren't transition levels. The nearest atoms needn't all be bonded.", "host_band_edges_on_r²SCAN+rVV10's_structure_with_the_mean_potentials_aligned": {"r²SCAN+rVV10": {"valence_band_top_eV": 0.0, "conduction_band_bottom_eV": 1.15}, "HSE06": {"valence_band_top_eV": -0.25, "conduction_band_bottom_eV": 1.33}}, "host_static_permittivity_in_r²SCAN_principal_values": [5.4, 13.3, 13.3], "r²SCAN+rVV10": {"moments_and_shares": "within VASP's atomic spheres", "nearest_atoms_of_the_replaced_atom_Å": {"S": [2.4, 2.4, 2.41, 2.41, 2.41, 2.41]}, "by_charge": {"0": {"is_settled": false, "no_atom_moved_in_this_functional": true, "nearest_atoms_Å": {"S": [2.4, 2.4, 2.41, 2.41, 2.42, 2.42]}, "guest_off_its_site_Å": 0.04, "largest_move_of_a_host_atom_Å": 0.11, "the_cell's_moment_μB": 1, "moment_on_the_guest_μB": 0.0, "highest_filled_orbital": {"eV": -0.32, "percent_on_the_guest": 0}, "lowest_empty_orbital": {"eV": -0.04, "percent_on_the_guest": 0}}, "-1": {"is_settled": false, "no_atom_moved_in_this_functional": true, "nearest_atoms_Å": {"S": [2.39, 2.4, 2.41, 2.41, 2.41, 2.42]}, "guest_off_its_site_Å": 0.02, "largest_move_of_a_host_atom_Å": 0.08, "the_cell's_moment_μB": 0, "highest_filled_orbital": {"eV": 0.09, "percent_on_the_guest": 0}, "lowest_empty_orbital": {"eV": 0.47, "percent_on_the_guest": 1}}, "-2": {"no_atom_moved_in_this_functional": true, "nearest_atoms_Å": {"S": [2.39, 2.39, 2.39, 2.4, 2.4, 2.4]}, "guest_off_its_site_Å": 0.02, "largest_move_of_a_host_atom_Å": 0.07, "the_cell's_moment_μB": 1, "moment_on_the_guest_μB": 0.0, "highest_filled_orbital": {"eV": 0.67, "percent_on_the_guest": 1}, "lowest_empty_orbital": {"eV": 0.94, "percent_on_the_guest": 1}}, "-3": {"nearest_atoms_Å": {"S": [2.38, 2.38, 2.38, 2.38, 2.38, 2.39]}, "guest_off_its_site_Å": 0.01, "largest_move_of_a_host_atom_Å": 0.07, "the_cell's_moment_μB": 0, "highest_filled_orbital": {"eV": 1.02, "percent_on_the_guest": 1}, "lowest_empty_orbital": {"eV": 1.42, "percent_on_the_guest": 0}}}}, "HSE06": {"moments_and_shares": "Hirshfeld's and Voronoi's, in our DFT code", "nearest_atoms_of_the_replaced_atom_Å": {"S": [2.39, 2.39, 2.4, 2.4, 2.4, 2.4]}, "by_charge": {"0": {"nearest_atoms_Å": {"S": [2.39, 2.4, 2.4, 2.4, 2.41, 2.41]}, "guest_off_its_site_Å": 0.04, "largest_move_of_a_host_atom_Å": 0.1, "the_cell's_moment_μB": 1, "moment_on_the_guest_μB": 0.03, "highest_filled_orbital": {"eV": -0.44, "percent_on_the_guest": 1}, "lowest_empty_orbital": {"eV": 0.32, "percent_on_the_guest": 3}}, "-1": {"nearest_atoms_Å": {"S": [2.38, 2.39, 2.39, 2.4, 2.4, 2.41]}, "guest_off_its_site_Å": 0.02, "largest_move_of_a_host_atom_Å": 0.09, "the_cell's_moment_μB": 0, "highest_filled_orbital": {"eV": 0.02, "percent_on_the_guest": 3}, "lowest_empty_orbital": {"eV": 0.82, "percent_on_the_guest": 4}}, "-2": {"nearest_atoms_Å": {"S": [2.37, 2.38, 2.38, 2.39, 2.39, 2.4]}, "guest_off_its_site_Å": 0.03, "largest_move_of_a_host_atom_Å": 0.07, "the_cell's_moment_μB": 1, "moment_on_the_guest_μB": 0.03, "highest_filled_orbital": {"eV": 0.68, "percent_on_the_guest": 4}, "lowest_empty_orbital": {"eV": 1.37, "percent_on_the_guest": 3}}, "-3": {"nearest_atoms_Å": {"S": [2.37, 2.37, 2.37, 2.37, 2.37, 2.38]}, "guest_off_its_site_Å": 0.01, "largest_move_of_a_host_atom_Å": 0.06, "the_cell's_moment_μB": 0, "highest_filled_orbital": {"eV": 1.13, "percent_on_the_guest": 3}, "lowest_empty_orbital": {"eV": 1.77, "percent_on_the_guest": 0}}}}, "DD-RSH-CAM": {"moments_and_shares": "Hirshfeld's and Voronoi's, in our DFT code", "nearest_atoms_of_the_replaced_atom_Å": {"S": [2.39, 2.39, 2.4, 2.4, 2.4, 2.4]}, "by_charge": {"0": {"nearest_atoms_Å": {"S": [2.4, 2.4, 2.4, 2.41, 2.41, 2.41]}, "guest_off_its_site_Å": 0.04, "largest_move_of_a_host_atom_Å": 0.1, "the_cell's_moment_μB": 1, "moment_on_the_guest_μB": 0.03, "highest_filled_orbital": {"eV": -0.41, "percent_on_the_guest": 2}, "lowest_empty_orbital": {"eV": 0.38, "percent_on_the_guest": 3}}, "-1": {"nearest_atoms_Å": {"S": [2.39, 2.39, 2.39, 2.4, 2.4, 2.41]}, "guest_off_its_site_Å": 0.02, "largest_move_of_a_host_atom_Å": 0.09, "the_cell's_moment_μB": 0, "highest_filled_orbital": {"eV": 0.05, "percent_on_the_guest": 3}, "lowest_empty_orbital": {"eV": 0.88, "percent_on_the_guest": 4}}, "-2": {"nearest_atoms_Å": {"S": [2.37, 2.38, 2.38, 2.39, 2.39, 2.4]}, "guest_off_its_site_Å": 0.02, "largest_move_of_a_host_atom_Å": 0.07, "the_cell's_moment_μB": 1, "moment_on_the_guest_μB": 0.03, "highest_filled_orbital": {"eV": 0.68, "percent_on_the_guest": 4}, "lowest_empty_orbital": {"eV": 1.4, "percent_on_the_guest": 3}}, "-3": {"no_atom_moved_in_this_functional": true, "nearest_atoms_Å": {"S": [2.37, 2.37, 2.38, 2.38, 2.38, 2.39]}, "guest_off_its_site_Å": 0.01, "largest_move_of_a_host_atom_Å": 0.07, "the_cell's_moment_μB": 0, "highest_filled_orbital": {"eV": 1.11, "percent_on_the_guest": 3}, "lowest_empty_orbital": {"eV": 1.85, "percent_on_the_guest": 0}}}}}, "structure": {"host": {"relaxed_in": "r²SCAN+rVV10", "relaxed_by": "our DFT code", "cell": {"a": 3.17, "c": 12.494}, "sites": [["W", "2c", "1/3", "2/3", 0.25], ["S", "4f", "1/3", "2/3", 0.6249]], "starting_structure": "a measured one from the Crystallography Open Database"}, "defect_in_r²SCAN+rVV10": {"supercell_vectors_Å": [[9.511, 0.0, 0.0], [4.756, 8.237, 0.0], [0.0, 0.0, 12.494]], "the_16_nearest_atoms_from_the_guest_by_charge_Å": {"0, not settled": [["S", -1.61, -0.93, 1.52], ["S", -1.61, -0.94, -1.52], ["S", -0.03, 1.87, -1.53], ["S", 1.6, -0.97, 1.53], ["S", -0.04, 1.87, 1.54], ["S", 1.6, -0.97, -1.53], ["W", 3.2, -0.04, 0.0], ["W", 1.56, 2.79, 0.0], ["W", -3.24, -0.01, 0.0], ["W", -1.64, -2.81, 0.0], ["W", -1.65, 2.81, 0.0], ["W", 1.62, -2.84, 0.0], ["S", 3.13, 1.81, -1.54], ["S", 3.13, 1.81, 1.55], ["S", -0.01, -3.66, 1.55], ["S", -0.01, -3.66, -1.55]], "-1, not settled": [["S", -0.02, 1.85, 1.52], ["S", -0.02, 1.85, -1.53], ["S", 1.61, -0.96, 1.51], ["S", -1.61, -0.95, 1.52], ["S", -1.61, -0.94, -1.53], ["S", 1.61, -0.96, -1.54], ["W", 1.61, 2.77, -0.01], ["W", 3.2, 0.0, -0.01], ["W", -1.6, 2.8, -0.01], ["W", -3.23, -0.01, -0.01], ["W", -1.63, -2.81, -0.01], ["W", 1.65, -2.81, -0.01], ["S", 0.01, -3.65, 1.54], ["S", -3.16, 1.83, 1.54], ["S", 0.01, -3.65, -1.56], ["S", -3.16, 1.83, -1.56]], "-2": [["S", -0.02, 1.84, 1.52], ["S", -0.02, 1.84, -1.53], ["S", 1.59, -0.95, 1.52], ["S", 1.59, -0.95, -1.53], ["S", -1.61, -0.94, 1.52], ["S", -1.61, -0.94, -1.52], ["W", 1.59, 2.77, 0.0], ["W", 3.21, -0.01, -0.01], ["W", -1.61, 2.79, -0.01], ["W", 1.62, -2.81, -0.01], ["W", -3.25, -0.02, 0.0], ["W", -1.64, -2.82, 0.0], ["S", 3.16, 1.82, 1.55], ["S", 3.16, 1.82, -1.56], ["S", -3.17, 1.82, 1.54], ["S", -3.17, 1.82, -1.56]], "-3": [["S", -1.58, -0.91, 1.52], ["S", 0.0, 1.83, 1.52], ["S", -1.58, -0.91, -1.53], ["S", 1.59, -0.92, 1.52], ["S", 1.58, -0.92, -1.53], ["S", 0.0, 1.84, -1.53], ["W", -1.6, 2.78, -0.01], ["W", 1.61, -2.79, 0.0], ["W", 1.59, 2.8, -0.01], ["W", 3.23, -0.02, 0.0], ["W", -1.62, -2.8, 0.0], ["W", -3.24, 0.0, -0.01], ["S", 3.16, 1.83, 1.55], ["S", 3.16, 1.83, -1.56], ["S", -3.17, 1.84, 1.55], ["S", 0.0, -3.67, 1.55]]}}}, "notes": {"on all the methods": ["Charges from +1 to −3 were calculated, in a supercell of 54 atoms whose images lie 9.5 Å apart. There, at one mean-value k-point, away from Γ, VASP relaxed 42 defect structures with PBEsol, and then, with r²SCAN+rVV10, the best at each charge that the defect held. A relaxation stops, often at its first step in the second functional, once it is predicted to gain under 4 meV more in the first or 8 meV in the second (16 after its first step), and that gain is counted. One that runs out of steps may have up to 50 meV left. The size correction (after Kumagai and Oba) uses a static permittivity of 5.4 to 13.3 by axis. That correction takes the crystal as uniform, and served for the search's comparisons of sites, structures and spins in PBEsol and r²SCAN+rVV10, and for relaxation energies. For the formation energies and levels it was then replaced, in each functional and supercell, by a like correction for a Gaussian charge in a stack of dielectric slabs, one for each layer, with 0.8 Å of vacuum between them and the same overall permittivities. That includes a dipole across the nearest gap between layers, whose size was matched to the far atoms' potentials. None of the tests against measurements used the slabs. Of the structures in PBEsol, 20 began from random distortions, at charges of +1, 0, −1, −2 and −3. Where PBEsol left other forms near the best there, the lowest few were relaxed in r²SCAN+rVV10 too. That stage found no clearly lower state that is counted.", "This Al has its usual valence at a charge of −1, so at −3 the last electrons may be trapped on the host's atoms beside it.", "Only the nearest neighbours are listed, so longer bonds may be left out.", "Every value leaves out spin–orbit coupling, which in r²SCAN+rVV10 narrows the host's gap by 0.05 eV (4%).", "The host was relaxed with its symmetry kept. On a coarser k-mesh that both codes took, VASP's gap with the supercell's PAW files differs from our DFT code's in HSE06 by +0.033 eV (+2.1%), and in DD-RSH-CAM by +0.042 eV (+2.6%). The conduction-band bottom is set by our DFT code's gap, so depths below it from VASP's cells would change by as much against VASP's own.", "DD-RSH-CAM's share of exact exchange comes from the electronic permittivity in r²SCAN, and wasn't made self-consistent. Fitted to the screening in the random-phase approximation on r²SCAN's bands, its inverse range is 1.40 Å⁻¹.", "The search can still miss a lower structure. In 91 settled defects of a random sample, twelve further random starting structures at each charge that they held lowered the least energy at some Fermi level by over 0.1 eV in 11, in r²SCAN's first supercell. The median of those falls was 0.4 eV (17% of the gap), and the largest 1.9 eV. Counting unstable charges too, 27 of 424 states fell by over 0.1 eV. This record's values include no such further random structures.", "To scale any error here, 0.1 eV is 6.3% of this crystal's gap in HSE06. The tests and other runs of ours that the methods' notes cite mostly used earlier builds of the programs."], "on r²SCAN+rVV10": ["Aligned by the mean electrostatic potential, HSE06's valence-band top lies 0.25 eV below r²SCAN+rVV10's, and its conduction-band bottom 0.19 eV above r²SCAN+rVV10's, whose gap is 1.15 eV with the supercell's settings. Unless it is said below, a deep level stays put while those edges move, so its depth changes by that edge's shift.", "With r²SCAN+rVV10, VASP also relaxed the states that are stable or nearly so in a larger supercell, of 114 atoms whose images lie 13.8 Å apart, and corrected them likewise. That changed their energies by +0.02 eV at 0, +0.05 eV at −1, +0.01 eV at −2 and −0.08 eV at −3. In that cell they and the perfect crystal were last relaxed with four k-points in place of one, which by itself changed their energies by up to 0.04 eV. The results include those changes, while the structures and the relaxation that follows a capture are the first cell's. Any other charge takes the change of the nearest one that was repeated. Counting from the valence-band top, the first cell alone gave (0/−1) at 0.30 eV; (−1/−2) at 0.88 eV; (−2/−3) at 1.42 eV.", "No positive state was found to be stable in the gap (though the crossing (+1/0) lies only 0.37 eV inside the valence band).", "At a charge of −1, it has 6 S at 2.41 Å, where W had 6 S at 2.41 Å. At a charge of 0, with one unpaired electron and 73% of the atoms' spin on three W, it has 6 S at 2.41 Å, where W had 6 S at 2.41 Å. At a charge of −2, with one unpaired electron and 72% of the atoms' spin on four W, it has 6 S at 2.40 Å, where W had 6 S at 2.41 Å. At a charge of −3, it has 6 S at 2.38 Å, where W had 6 S at 2.41 Å.", "At a charge of 0 the defect can capture an electron from the conduction-band bottom, which frees 1.25 eV. The atoms then move, by 1.2 amu^½ Å in mass-weighted distance, and give 0.06 eV to phonons, so the emission peaks at 1.19 eV. They relax too little within the cell for the phonons' energy to be told from noise, but by a classical estimate the band is 0.13 eV wide at half its height at 300 K. As it came, that energy is 32 meV, for a Huang–Rhys factor of 1.9, which is only for information. The two states' parabolas cross 6.0 eV up, which is the classical barrier to capture without light. Any error in HSE06's gap passes into these energies. With so little relaxation the barrier can't be told from noise either. In our tests of an earlier version of this method in GaN, emission peaks were 0.15 to 0.9 eV too low, or 4 to 26% of its gap.", "Each layer's mean position in its plane was held, since in a supercell one defect can make whole layers slide, as it couldn't in a large crystal. The spin isn't settled, since in the first supercell, with three unpaired electrons the charge of 0 lies only about 0.05 eV higher than with one; and with two unpaired electrons the charge of −1 lies only about 0.05 eV higher than with none. That near the conduction-band bottom, and at so high a charge, (−2/−3) may not lie in the gap at all, given the error of the correction for the cell's size. No sure result came of the search for a distortion that traps a hole at a charge of −1, so a lower state at a charge of 0 may have been missed.", "At a charge of +1, where it isn't stable, the last carriers may be the band's own, which only so small a cell holds near the defect.", "The chemical potentials rest on energies at 0 K in r²SCAN+rVV10, by our DFT code, of the elements, the host and any competing phases, each relaxed within its symmetry and searched for lower magnetic states in small cells. Those phases were picked from lists of known and predicted crystals by earlier calculations and learned potentials' estimates, so one may have been missed. Unmeasured cells that seem to be only the host with a little of the guest weren't counted."], "on HSE06": ["Our DFT code then relaxed the perfect cell and seven of the defect's structures in HSE06, on the same lattice but without dispersion forces. The perfect cell's atoms moved by up to 0.01 Å, which gained 0.04 eV, and the defect's structures were given the same moves beforehand. The valence-band top and the gap of 1.59 eV are HSE06's by our DFT code for the crystal's own cell, whose atoms were relaxed likewise, but on a k-mesh and with its symmetry kept. That widened the gap by 0.01 eV.", "At each structure's end our DFT code searched for a lower electronic state, with the net spin free. The atoms were held in that search, so it can miss a state that is lower only once they have moved. For the states that count it found none more than 0.03 eV lower.", "With r²SCAN+rVV10, VASP also relaxed the states that are stable or nearly so in a larger supercell, of 114 atoms whose images lie 13.8 Å apart, and corrected them likewise. That changed their energies by +0.02 eV at 0, +0.05 eV at −1, +0.01 eV at −2 and −0.08 eV at −3. In that cell they and the perfect crystal were last relaxed with four k-points in place of one, which by itself changed their energies by up to 0.04 eV. HSE06 wasn't run in that cell, and its energies at those charges are given the same changes. Any other charge takes the change of the nearest one that was repeated.", "As the Fermi level rises through the gap, the defect's charge goes from 0 to −1, then −2, then −3. (0/−1) lies 0.25 eV above the valence-band top and 1.34 eV below the conduction-band bottom. (−1/−2) lies 0.69 eV above the valence-band top and 0.90 eV below the conduction-band bottom. (−2/−3) lies 1.21 eV above the valence-band top and 0.38 eV below the conduction-band bottom. No positive state was found to be stable in the gap (though the crossing (+1/0) lies only 0.32 eV inside the valence band).", "Counting from the valence-band top, the study from r²SCAN+rVV10's energies, in HSE06's gap of 1.58 eV on r²SCAN's structure, has (0/−1) at 0.33 eV; (−1/−2) at 0.84 eV; (−2/−3) at 1.33 eV.", "At a charge of −1, it has 6 S at 2.40 Å, where W had 6 S at 2.40 Å. At a charge of 0, with one unpaired electron and 84% of the atoms' spin on six W, it has 6 S at 2.40 Å, where W had 6 S at 2.40 Å. At a charge of −2, with one unpaired electron and 52% of the atoms' spin on three W, it has 6 S at 2.38 Å, where W had 6 S at 2.40 Å. At a charge of −3, it has 6 S at 2.37 Å, where W had 6 S at 2.40 Å.", "The defect's own relaxation in HSE06 gained 0.01 eV at +1, 0.01 eV at 0, 0.01 eV at −1, 0.01 eV at −2 and 0.01 eV at −3.", "At a charge of 0 the defect can capture an electron from the conduction-band bottom, which frees 1.34 eV. The atoms then move, by 1.2 amu^½ Å in mass-weighted distance, and give 0.06 eV to phonons, so the emission peaks at 1.28 eV. They relax too little within the cell for the phonons' energy to be told from noise, but by a classical estimate the band is 0.13 eV wide at half its height at 300 K. As it came, that energy is 28 meV, for a Huang–Rhys factor of 2.1, which is only for information. The two states' parabolas cross 6.9 eV up, which is the classical barrier to capture without light. Any error in HSE06's gap passes into these energies. With so little relaxation the barrier can't be told from noise either. This hybrid's light, as it's calculated here, wasn't checked against measurement.", "Each layer's mean position in its plane was held, since in a supercell one defect can make whole layers slide, as it couldn't in a large crystal. No sure result came of the search for a distortion that traps a hole at a charge of −1, so a lower state at a charge of 0 may have been missed."], "on DD-RSH-CAM": ["Our DFT code then relaxed the perfect cell and seven of the defect's structures in DD-RSH-CAM, on the same lattice but without dispersion forces. The perfect cell's atoms moved by up to 0.01 Å, which gained 0.03 eV, and the defect's structures were given the same moves beforehand. The valence-band top and the gap of 1.62 eV are DD-RSH-CAM's by our DFT code for the crystal's own cell, whose atoms were relaxed likewise, but on a k-mesh and with its symmetry kept. That widened the gap by 0.01 eV. DD-RSH-CAM's share of exact exchange falls from 100% at short range to 9% at long range, which is the inverse of the crystal's electronic permittivity, and is half way between at 0.3 Å. Where a band edge is made of d levels whose shell isn't full, DD-RSH-CAM's gap can be far too wide: by 1 to 3 eV in the monoxides from MnO to NiO (Liu et al., 2020, J. Phys.: Condens. Matter 32, 015502). In our tests it is 0.7 eV too wide in TiO₂, whose shell is empty, and in LiCoO₂, whose cobalt has no moment, it is 6.5 eV where HSE06 gives 4.2.", "At each structure's end our DFT code searched for a lower electronic state, with the net spin free. The atoms were held in that search, so it can miss a state that is lower only once they have moved. For the states that count it found none more than 0.03 eV lower.", "With r²SCAN+rVV10, VASP also relaxed the states that are stable or nearly so in a larger supercell, of 114 atoms whose images lie 13.8 Å apart, and corrected them likewise. That changed their energies by +0.02 eV at 0, +0.05 eV at −1, +0.01 eV at −2 and −0.08 eV at −3. In that cell they and the perfect crystal were last relaxed with four k-points in place of one, which by itself changed their energies by up to 0.04 eV. DD-RSH-CAM wasn't run in that cell, and its energies at those charges are given the same changes. Any other charge takes the change of the nearest one that was repeated.", "As the Fermi level rises through the gap, the defect's charge goes from 0 to −1, then −2, then −3. (0/−1) lies 0.29 eV above the valence-band top and 1.33 eV below the conduction-band bottom. (−1/−2) lies 0.75 eV above the valence-band top and 0.87 eV below the conduction-band bottom. (−2/−3) lies 1.27 eV above the valence-band top and 0.35 eV below the conduction-band bottom. No positive state was found to be stable in the gap (though the crossing (+1/0) lies only 0.25 eV inside the valence band).", "Counting from the valence-band top, the study from r²SCAN+rVV10's energies, in HSE06's gap of 1.6 eV, has (0/−1) at 0.33 eV; (−1/−2) at 0.84 eV; (−2/−3) at 1.33 eV. That puts (0/−1) 1.25 eV, (−1/−2) 0.74 eV and (−2/−3) 0.25 eV below HSE06's conduction-band bottom.", "At a charge of −1, it has 6 S at 2.40 Å, where W had 6 S at 2.40 Å. At a charge of 0, with one unpaired electron and 83% of the atoms' spin on six W, it has 6 S at 2.40 Å, where W had 6 S at 2.40 Å. At a charge of −2, with one unpaired electron and 61% of the atoms' spin on four W, it has 6 S at 2.39 Å, where W had 6 S at 2.40 Å. At a charge of −3, it has 6 S at 2.38 Å, where W had 6 S at 2.40 Å.", "The defect's own relaxation in DD-RSH-CAM gained 0.01 eV at +1, 0.01 eV at 0, 0.01 eV at −1, 0.00 eV at −2 and 0.00 eV at −3.", "At a charge of 0 the defect can capture an electron from the conduction-band bottom, which frees 1.33 eV. The atoms then move, by 1.2 amu^½ Å in mass-weighted distance, and give 0.05 eV to phonons, so the emission peaks at 1.28 eV. They relax too little within the cell for the phonons' energy to be told from noise, but by a classical estimate the band is 0.13 eV wide at half its height at 300 K. As it came, that energy is 30 meV, for a Huang–Rhys factor of 1.8, which is only for information. The two states' parabolas cross 7.4 eV up, which is the classical barrier to capture without light. Any error in DD-RSH-CAM's gap passes into these energies. With so little relaxation the barrier can't be told from noise either. This hybrid's light, as it's calculated here, wasn't checked against measurement.", "Each layer's mean position in its plane was held, since in a supercell one defect can make whole layers slide, as it couldn't in a large crystal. No sure result came of the search for a distortion that traps a hole at a charge of −1, so a lower state at a charge of 0 may have been missed."]}, "run_times": ["HSE06 single point, with a search for lower states, in our DFT code, 2 runs (54 atoms): 15 s each on one H200.", "HSE06 relaxation, with a search for lower states, in our DFT code, 8 runs (54 atoms): 11 to 41 s each on one H200.", "HSE06 band edges of the host in our DFT code (6 atoms): 5 s on 16 vCPUs (AMD EPYC).", "HSE06 relaxation of the host's own cell in our DFT code (6 atoms): 15 s on 8 vCPUs (AMD EPYC).", "HSE06 band edges of the host in our DFT code (6 atoms): 19 s on 8 vCPUs (AMD EPYC).", "DD-RSH-CAM single point, with a search for lower states, in our DFT code, 2 runs (54 atoms): 12 to 42 s each on one H200.", "DD-RSH-CAM relaxation, with a search for lower states, in our DFT code, 8 runs (54 atoms): 20 to 67 s each on one H200.", "DD-RSH-CAM band edges of the host in our DFT code (6 atoms): 8 s on 16 vCPUs (AMD EPYC).", "DD-RSH-CAM relaxation of the host's own cell in our DFT code (6 atoms): 13 s on 8 vCPUs (AMD EPYC).", "DD-RSH-CAM band edges of the host in our DFT code (6 atoms): 12 s on 8 vCPUs (AMD EPYC).", "HSE06 single point of a reference in our DFT code, 2 runs (1 atoms): 9 to 14 s each on 8 vCPUs (AMD EPYC).", "r²SCAN+rVV10 single point, with a search for lower states, in our DFT code, 5 runs (54 atoms): 33 to 281 s each on 8 vCPUs (Intel Xeon).", "r²SCAN+rVV10 single point of a reference in our DFT code, 2 runs (1 atoms): 3 to 5 s each on 8 vCPUs (AMD EPYC, Intel Xeon).", "G₀W₀ of the host in our DFT code (6 atoms): 26 s on 16 vCPUs (Intel Xeon).", "G₀W₀ of a doped supercell in our DFT code, 2 runs (54 atoms): 59 to 66 s each on 16 vCPUs (Intel Xeon)."]}